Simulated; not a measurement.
{"formula": "KInS2", "space_group": "C2/c", "property": "the gap in a hybrid made for molecules, with unscreened exchange at long range", "method": {"name": "a long-range corrected hybrid, starting from the crystal as relaxed in r²SCAN+rVV10", "program": "dft", "settings": {"hybrid": "LC-wPBE"}, "run_in": "LC-ωPBE", "as_run": ["The DFT code calculated the crystal as relaxed in r²SCAN+rVV10, with no atom moved, in LC-ωPBE, which has no exact exchange at short range and 100% at long range, on PBE."], "in_general": "CAM-B3LYP (Yanai et al., 2004) and LC-ωPBE (Vydrov and Scuseria, 2006) lack a crystal's screening. Spin–orbit coupling and zero-point motion are left out. Allowing for those, in our tests CAM-B3LYP's gaps were 1 to 3 eV too wide in semiconductors and main-group oxides, and LC-ωPBE's 4 to 5, reaching 5 and 7 with partly filled d shells. CAM-B3LYP was within about 1 eV in alkali halides and alkaline-earth fluorides. The DFT code gives the levels and the moments. Our own scripts find the band edges, taking levels between the k-mesh's points from a like hybrid of shorter range."}, "notes": ["The DFT code calculated the crystal as relaxed in r²SCAN+rVV10, with no atom moved, in LC-ωPBE, which has no exact exchange at short range and 100% at long range, on PBE."], "values": {"band_gap_by_LC-ωPBE_in_eV": 8.25}, "structure": {"cell": {"a": 10.991, "b": 10.99, "c": 14.999, "beta": 101.72}, "sites": [["K", "8f", 0.0412, 0.1966, 0.3819], ["K", "8f", 0.2089, 0.4506, 0.1195], ["In", "8f", 0.0992, 0.1827, 0.6549], ["In", "8f", 0.1497, 0.4309, 0.8479], ["S", "4e", 0, 0.4336, 0.25], ["S", "4e", 0, 0.9536, 0.25], ["S", "8f", 0.0443, 0.3146, 0.9494], ["S", "8f", 0.2008, 0.0627, 0.5522], ["S", "8f", 0.2387, 0.1959, 0.2447]], "relaxed_in": "r²SCAN+rVV10", "starting_structure": "a measured one from the Crystallography Open Database"}, "notes_on_the_results": {"notes": ["Band gap (LC-ωPBE): 8.25 eV, direct, at Γ. r²SCAN+rVV10's own gap is 2.66 eV, and direct."]}, "run_times": {"this_calculation": ["LC-ωPBE single point (32 atoms, 12 k-points): 4.1 min on 32 vCPUs (Intel Xeon).", "The DFT code, double-range-separated hybrid single point with band energies (32 atoms, 12 k-points, bands at 3 k-points): 4.3 min on 32 vCPUs (Intel Xeon).", "Together these used 4.5 vCPU-hours."]}}